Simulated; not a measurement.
{"formula": "WO(P2O7)", "space_group": "C2/m", "property": "relaxed structure and formation energy", "method": {"name": "r²SCAN+rVV10", "program": "dft", "known_error": "On layered crystals in our tests, it missed measured formation enthalpies by 0.08 eV per atom and volumes by 1.9% on average. Its competing phases and elements may have used any of our builds. Put on one zero, their energies agreed within 0.13 meV per atom in nine of ten, but about one magnetic run in fifty ended in another state."}, "notes": ["A learned potential took the relaxation's first steps, and DFT finished it. No distortion of lower symmetry was looked for, except any that an order of spins or orbitals brings, so the crystal may be unstable against one.", "The values with spin–orbit coupling rest on a further run, with no atom moved. All the others leave it out.", "The hull is built from a list of measured and predicted phases of these elements, in the same method. Most of those were relaxed by a learned potential and then loosely by DFT, which in a few left the potential's cell as it was.", "In our tests the cohesive energies of 22 transition metals missed by 0.4 eV per atom on average, and a compound carries its elements' errors in proportion.", "A label such as P1 counts that element's sites, in the structure's order.", "The formation energy is relative to bcc W, black P (measured enthalpies usually start from red P or else from white P, which lies higher) and O₂ molecules.", "The gap in r²SCAN+rVV10 is typically 20 to 30% too narrow, by our tests."], "structure": {"cell": {"a": 15.392, "b": 5.148, "c": 6.901, "beta": 102.55}, "sites": [["W", "4i", 0.0996, 0, 0.2943], ["P", "4i", 0.3365, 0, 0.9531], ["P", "4i", 0.3406, 0, 0.3866], ["O", "4i", 0.0126, 0, 0.7554], ["O", "4i", 0.2424, 0, 0.3611], ["O", "4i", 0.24, 0, 0.8814], ["O", "4i", 0.3733, 0, 0.1872], ["O", "8j", 0.112, 0.2648, 0.1089], ["O", "8j", 0.1142, 0.2621, 0.5012]], "relaxed_in": "r²SCAN+rVV10", "before_relaxation": {"source": "a calculated one from the Materials Project", "space_group": "C2/m", "cell": {"a": 15.993, "b": 5.158, "c": 6.897, "beta": 102.07}, "sites": [["W", "4i", 0.1051, 0, 0.298], ["P", "4i", 0.3347, 0, 0.9511], ["P", "4i", 0.3364, 0, 0.3834], ["O", "4i", 0.0034, 0, 0.7459], ["O", "4i", 0.2422, 0, 0.3578], ["O", "4i", 0.2423, 0, 0.8788], ["O", "4i", 0.3679, 0, 0.1843], ["O", "8j", 0.1157, 0.2652, 0.11], ["O", "8j", 0.1208, 0.2629, 0.5052]]}}, "values": {"formation_energy_eV_per_atom": -2.294, "energy_above_hull_meV_per_atom": 0, "cohesive_energy_eV_per_atom": 5.77, "band_gap_eV": 2.53, "gap_is_direct": true, "least_direct_gap_eV": 2.53, "density_g_per_cm3": 4.65, "volume_Å3_per_atom": 12.13, "magnetic_order": "none", "formation_energy_with_spin_orbit_eV_per_atom": -2.288, "band_gap_with_spin_orbit_eV": 2.52, "least_direct_gap_with_spin_orbit_eV": 2.52, "dimensions_of_bonding": 2, "is_polar": false, "nearest_neighbours_Å": {"P–O": 1.46, "W–O": 1.69}, "neighbours": {"W": "6 O (1 at 1.69 and 5 at 1.91 to 2.15 Å) [WO₆ octahedron, uneven bonds, angles 84 to 96°]", "P1 and P2": "4 O at 1.46 to 1.59 Å", "O1": "1 W at 1.69 Å", "O2 and O6": "1 P at 1.48 to 1.53 Å and 1 W at 1.94 to 2.15 Å (P–O–W 153 to 175°)", "O3": "1 P at 1.46 Å", "O4": "2 P at 1.56 and 1.59 Å (141° apart)", "O5": "1 P at 1.56 Å and 1 W at 1.91 Å (P–O–W 151°)"}, "lowest_mixture_of_other_formulas": [{"formula": "W2O3(PO4)2", "space_group": "Pnma", "share_of_atoms": 0.682, "formation_energy_eV_per_atom": -2.337, "structure_is_from": "the Materials Project"}, {"formula": "P2O5", "space_group": "Pnma", "share_of_atoms": 0.318, "formation_energy_eV_per_atom": -2.163, "structure_is_from": "the Materials Project"}], "energy_above_that_mixture_meV_per_atom": -13}, "notes_on_the_results": {"notes": ["Through its 6 O, W shares corners with 5 P. Through its 4 O, P1 shares corners with 2 W and 1 P (P–O–P 141°). Through its 4 O, P2 shares corners with 3 W and 1 P (P–O–P 141°).", "The strongest bonds, judged by their lengths, form layers, and the shortest contact between those is O–O at 2.92 Å.", "Another structure of this formula, one from the Materials Project in space group Pnma, lies 14 meV per atom above the crystal.", "No moments survive from a start with parallel spins.", "The band gap is direct, at the zone-boundary point k = (1, 0, 0). The valence bands are as high at the zone-boundary point k = (0, 0, 0.5), to within 0.01 eV. Here k is in the reciprocal axes of the conventional cell."]}, "run_times": {"relaxation_and_ground_state": ["r²SCAN+rVV10 single point (22 atoms, 36 k-points, spin-polarised): 7 s on 16 vCPUs (AMD EPYC).", "r²SCAN+rVV10 single point (22 atoms, 30 k-points): 19 s on 4 vCPUs (Intel Xeon).", "r²SCAN+rVV10 relaxation, 3 runs (22 atoms): from 6 s (48 k-points, 2 steps) to 11 s (36 k-points, 10 steps) on 16 vCPUs (AMD EPYC), summing to 27 s.", "r²SCAN+rVV10 single point with band energies, 2 runs (22 atoms, 48 k-points): 7 s (bands at 38 k-points) and 9 s (bands at 78 k-points) on 16 vCPUs (AMD EPYC).", "r²SCAN+rVV10+SOC single point with band energies (22 atoms, 30 k-points, bands at 11 k-points): 8 s on 16 vCPUs (AMD EPYC).", "Together these used 17 vCPU-minutes."]}}